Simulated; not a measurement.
{"formula": "Y3Au3Sb4", "space_group": "I-43d", "property": "point defect", "of": {"defect": "O on Sb's site"}, "method": {"name": "r²SCAN supercell at one k-point, searched from several starting structures in PBEsol, corrected for its size, and set against HSE06's band edges", "program": "VASP 6.6.1, with our DFT code for the band edges and the permittivity, and pydefect 0.10.1 for the correction"}, "notes": ["O₂ is taken as no richer than at 1000 K and 1 bar, and all else is at 0 K."], "caution": "Some of these results are doubtful; see the notes after them.", "values": {"host_band_gap_eV": 0.97, "stable_charges": [1, -1, -2, -3], "further_charges_may_be_stable": true, "transition_levels": [{"charges": "+1/-1", "above_valence_band_eV": 0.5, "below_conduction_band_eV": 0.47}, {"charges": "-1/-2", "above_valence_band_eV": 0.77, "below_conduction_band_eV": 0.2}, {"charges": "-2/-3", "above_valence_band_eV": 0.9, "below_conduction_band_eV": 0.07}], "formation_energy_with_fermi_level_at_valence_band_top_eV": {"+1": 3.25, "0": 3.81, "-1": 4.26, "-2": 5.02, "-3": 5.92}, "formation_energy_with_fermi_level_in_mid_gap_eV": 3.73, "growth_for_these_energies": {"favours_the_defect": "most", "chemical_potentials_from_elements_at_0_K_eV": {"O": -4.47, "Sb": -0.07}, "in_equilibrium_with": ["solid AuSb₂ from the Materials Project", "solid Y₂O₃ from the Materials Project", "solid Y₃Au₉Sb from OQMD"]}, "capture_of_a_carrier": {"charge_before": 0, "captures": "electron", "zero_phonon_line_eV": 0.52, "relaxation_energy_eV": 0.07, "mean_phonon_energy_meV": null, "huang_rhys_factor": null, "classical_barrier_to_nonradiative_capture_eV": null, "emission_peak_if_radiative_eV": 0.44, "emission_width_at_300_K_eV": 0.15}}, "structure": {"cell": {"a": 9.908}, "sites": [["Y", "12a", 0.375, 0, 0.25], ["Au", "12b", 0.875, 0, 0.25], ["Sb", "16c", 0.0867, 0.0867, 0.0867]], "relaxed_in": "r²SCAN", "starting_structure": "a measured one from the Crystallography Open Database"}, "ground_state": {"method": "r²SCAN", "program": "our DFT code", "energy_above_hull_meV_per_atom": 0, "magnetic_order": "none"}, "notes_on_the_results": {"notes": ["Charges from +1 to −3 were calculated, in a supercell of 60 atoms whose images lie 9.9 Å apart. There, at one mean-value k-point, away from Γ, VASP relaxed 21 defect structures with PBEsol, and then, with r²SCAN, the best at each charge that the defect held. A relaxation stops, often at its first step in the second functional, once it is predicted to gain under 4 meV more in the first or 8 meV in the second, and that gain is counted. One that runs out of steps may have up to 50 meV left. The size correction (after Kumagai and Oba) uses a static permittivity of 31.", "Aligned by the mean electrostatic potential, HSE06's valence-band top lies 0.16 eV below r²SCAN's, and its conduction-band bottom 0.02 eV above r²SCAN's, whose gap is 0.79 eV with the supercell's settings. These values leave out spin–orbit coupling, which narrows the ground state's gap by 0.07 eV. Unless it is said below, a deep level stays put while those edges move, so its depth changes by that edge's shift.", "The level (+1/−1) takes more than one electron at once, but there the charge 0 lies 0.05 eV higher, so near that a negative U isn't shown.", "At a charge of +1, it has 3 Y at 2.23 to 2.25 Å, where Sb had 3 Au at 2.78 Å and 6 Y at 3.39 to 3.47 Å (of which 3 Y are now 4.65 to 4.69 Å away and 3 Au are now 3.08 to 3.11 Å away), and lies 1.5 Å off the site. At a charge of −1, it has 3 Y at 2.16 to 2.19 Å, where Sb had 3 Au at 2.78 Å and 6 Y at 3.39 to 3.47 Å (of which 3 Y are now 4.53 to 4.58 Å away and 3 Au are now 3.49 to 3.52 Å away), and lies 1.4 Å off the site. At a charge of −2, with one unpaired electron and 54% of the atoms' spin on four Y and one Au, it has 3 Y at 2.16 Å, where Sb had 3 Au at 2.78 Å and 6 Y at 3.39 to 3.47 Å (of which 3 Y are now 4.46 to 4.57 Å away and 3 Au are now 3.48 to 3.51 Å away), and lies 1.4 Å off the site. At a charge of −3, it has 3 Y at 2.16 Å, where Sb had 3 Au at 2.78 Å and 6 Y at 3.39 to 3.47 Å (of which 3 Y are now 4.43 to 4.55 Å away and 3 Au are now 3.48 to 3.51 Å away), and lies 1.4 Å off the site.", "At a charge of 0 the defect can capture an electron from the conduction-band bottom, which frees 0.52 eV. The atoms then move, by 2.5 amu^½ Å in mass-weighted distance, and give 0.07 eV to phonons, so the emission peaks at 0.44 eV. They relax too little within the cell for the phonons' energy to be told from noise, but by a classical estimate the band is 0.15 eV wide at half its height at 300 K. As it came, that energy is 18 meV, for a Huang–Rhys factor of 4.1, which is only for information. The two states' parabolas cross 0.65 eV up, which is the classical barrier to capture without light. Any error in HSE06's gap passes into these energies. This capture is at the level (0/−1), 0.45 eV above the valence-band top and 0.52 eV below the conduction-band bottom. That isn't among the levels above, since the state at a charge of 0 misses being stable by 0.05 eV where it comes nearest. In that state, with one unpaired electron and 53% of the atoms' spin on four Y, one O and one Au, it has 3 Y at 2.18 to 2.21 Å, where Sb had 3 Au at 2.78 Å and 6 Y at 3.39 to 3.47 Å (of which 3 Y are now 4.50 to 4.53 Å away and 3 Au are now 3.51 Å away), and lies 1.3 Å off the site. With so little relaxation the barrier can't be told from noise either. In our tests in GaN, this method's emission peaks were 0.15 to 0.9 eV too low.", "The spin isn't settled, since with three unpaired electrons the charge of −2 lies only about 0.13 eV higher than with one; and with two unpaired electrons the charge of −3 lies only about 0.11 eV higher than with none. That near the conduction-band bottom, and at so high a charge, (−1/−2) and (−2/−3) may not lie in the gap at all, given the error of the correction for the cell's size.", "The charge −2 is stable by only 0.07 eV, which is within this method's error, so it may not be stable at all. Each charge's spin was chosen at a k-point that splits degenerate levels, and in PBEsol unless another came close there, so a higher one may be the true one. Only the nearest neighbours are listed, so longer bonds may be left out.", "The remaining notes are on the crystal's structure and ground state.", "Without spin–orbit coupling, a narrow gap in r²SCAN of a compound of Sb, Te, Hg or Tl can be too wide as well as too narrow."], "on_the_method": {"known_error": "Twenty donors' levels were 0.15 eV from measured ones on average, but the seven deeper than 0.1 eV were 0.4 off and the worst 1.4; formation energies were 0.5 eV off for Schottky and Frenkel pairs, nearly all in halides, and a like calculation of neutral oxygen vacancies was 0.8 eV off."}}, "run_times": {"this_property": ["Our DFT code, r²SCAN single point (20 atoms, 3×3×3 k-mesh): 10 s on 4 vCPUs (AMD EPYC).", "Our DFT code, HSE06 single point with band energies (20 atoms, 32 k-points, bands at 1 k-point): 2.7 min on 16 vCPUs (AMD EPYC).", "Our DFT code, r²SCAN single point with band energies (20 atoms, 32 k-points, bands at 4 k-points): 15 s on 4 vCPUs (AMD EPYC).", "Our DFT code, r²SCAN DFPT Γ-point phonons, permittivity and Born charges with their ground state (20 atoms, 4×4×4 k-mesh, further k-points of its own for the field's response): 4.9 min on 16 vCPUs (AMD EPYC).", "pydefect, finite-size charge corrections, 26 runs: 2 to 3 s each on 4 vCPUs, summing to 73 s.", "Its runs, timed or not, include those on the perfect crystal, and any on an element, but not those behind its hull of competing phases."]}}